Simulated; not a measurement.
{"formula": "Ir2CoGa", "space_group": "Fm-3m", "property": "magnetic ground state among collinear orders", "method": {"name": "r²SCAN", "program": "dft", "known_error": "On metals of V to Ni other than oxides and halides in our tests, it told rightly whether a magnet has a net moment or is an antiferromagnet in 82 of 96, made strong magnets' net moments 14% too large on average, and gave moments to 13 of 22 that have no magnetic order. Its competing phases and elements may have used any of our builds. Put on one zero, their energies agreed within 0.13 meV per atom in nine of ten, but about one magnetic run in fifty ended in another state."}, "notes": ["The moments are spins alone, and a site's is that within a sphere whose radius is about 0.4 of its atom's shortest bond.", "The values with spin–orbit coupling rest on a further run, with no atom moved and the spins started along c. All the others leave it out.", "Moments that are too large can reverse the polarisation's sign, as they do in iron.", "r²SCAN puts the magnetic metals Cr, Fe and Co too low in energy beside many of their compounds, so one that has been made can seem unstable, most of all where that element is among its competing phases.", "In our tests r²SCAN made most magnetic metals' net moments too large, a few by over half. A weak moment can be several times too large, and even a large one may not be real."], "caution": "Some of these results are doubtful; see the notes after them.", "structure": {"cell": {"a": 5.974}, "sites": [["Ir", "8c", 0.25, 0.25, 0.25], ["Co", "4a", 0, 0, 0], ["Ga", "4b", 0.5, 0.5, 0.5]], "relaxed_in": "r²SCAN", "starting_structure": "a calculated one from the Alexandria database"}, "values": {"magnetic_order": "ferromagnetic", "kind_of_order_is_decided_in_this_method": true, "net_moment_μB_per_formula_unit": 2.61, "magnetisation_T": 0.57, "site_moments_μB": {"Ir": 0.33, "Co": 2.07}, "spin_polarisation_at_fermi_level_percent": -65, "with_spin_orbit": {"sizes_of_spin_moments_μB": {"Ir": 0.33, "Co": 2.05}, "net_spin_moment_μB_per_formula_unit": 2.59}, "without_it_on_the_same_k_points": {"sizes_of_spin_moments_μB": {"Ir": 0.33, "Co": 2.07}, "net_spin_moment_μB_per_formula_unit": 2.61}, "list_of_orders": [{"order": "parallel spins", "energy_meV_per_magnetic_atom": 0}, {"order": "spins opposed in 1/4 of the Co–Co pairs at 4.22 Å and half at 5.97 Å", "energy_meV_per_magnetic_atom": 27}, {"order": "spins opposed in half of the Co–Co pairs at 4.22 Å and all at 5.97 Å", "energy_meV_per_magnetic_atom": 58}, {"order": "spins opposed in 2/3 of the Co–Co pairs at 4.22 Å and none at 5.97 Å", "energy_meV_per_magnetic_atom": 80}]}, "ground_state": {"method": "r²SCAN", "program": "dft", "energy_above_hull_meV_per_atom": 33}, "notes_on_the_results": {"notes": ["By their coarse meshes of k-points, the list's energies can be several meV off.", "The polarisation is averaged over about 0.1 eV, and is negative since it favours the minority spin.", "This is the lowest state found from seven collinear starts. The list's distances and energies, per Co, are from rougher runs with fewer k-points, on the structure relaxed from parallel spins. With the two compared states relaxed and with the full k-points, the best other state of short period (spins opposed in half of the pairs at 4.22 Å and all at 5.97 Å) lies 57 meV per Co higher. An order that turns over less often, as with two layers up and two down, or unevenly, as with one spin in four, lies closer to parallel spins, at +23 meV per Co with the full k-points, but isn't counted as the best other state. The list leaves out further states, from +99 up."]}}